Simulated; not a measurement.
{"formula": "Ca3IrAl3Ge2", "space_group": "P-62m", "property": "relaxed structure and formation energy", "method": {"name": "r²SCAN", "program": "dft", "known_error": "On alloys and other crystals with few anions or none in our tests, it missed measured formation enthalpies by 0.05 eV per atom and volumes by 1.5% on average. Its competing phases and elements may have used any of our builds. Put on one zero, their energies agreed within 0.13 meV per atom in nine of ten, but about one magnetic run in fifty ended in another state."}, "notes": ["A learned potential took the relaxation's first steps, and DFT finished it. No distortion of lower symmetry was looked for, except any that an order of spins or orbitals brings, so the crystal may be unstable against one.", "The values with spin–orbit coupling rest on a further run, with no atom moved. All the others leave it out.", "The hull is built from a list of measured and predicted phases of these elements, in the same method. Most of those were relaxed by a learned potential and then loosely by DFT, which in a few left the potential's cell as it was.", "In our tests the cohesive energies of 22 transition metals missed by 0.4 eV per atom on average, and a compound carries its elements' errors in proportion.", "The states at the Fermi level are averaged over about 0.1 eV.", "The formation energy is relative to fcc Ca, fcc Ir, fcc Al and diamond Ge.", "Our list of phases has no other structure of this formula, so none was compared."], "structure": {"cell": {"a": 6.939, "c": 4.34}, "sites": [["Ca", "3f", 0.4225, 0, 0], ["Ir", "1a", 0, 0, 0], ["Al", "3g", 0.7729, 0, 0.5], ["Ge", "2d", "1/3", "2/3", 0.5]], "relaxed_in": "r²SCAN", "before_relaxation": {"source": "a calculated one from the Alexandria database", "space_group": "P-62m", "cell": {"a": 6.984, "c": 4.354}, "sites": [["Ca", "3f", 0.4226, 0, 0], ["Ir", "1a", 0, 0, 0], ["Al", "3g", 0.7726, 0, 0.5], ["Ge", "2d", "1/3", "2/3", 0.5]]}}, "values": {"formation_energy_eV_per_atom": -0.703, "energy_above_hull_meV_per_atom": 75, "cohesive_energy_eV_per_atom": 4.25, "band_gap_eV": 0.0, "states_at_fermi_level_per_eV_per_atom": 0.7, "unenhanced_sommerfeld_coefficient_mJ_per_K2_per_mol_of_atoms": 1.65, "density_g_per_cm3": 4.94, "volume_Å3_per_atom": 20.11, "magnetic_order": "none", "formation_energy_with_spin_orbit_eV_per_atom": -0.7, "band_gap_with_spin_orbit_eV": 0.0, "states_at_fermi_level_with_spin_orbit_per_eV_per_atom": 0.66, "dimensions_of_bonding": 3, "is_polar": false, "nearest_neighbours_Å": {"Ir–Al": 2.68, "Al–Ge": 2.76, "Ca–Ir": 2.93}, "neighbours": {"Ca": "1 Ir at 2.93 Å, 4 Ge at 3.00 Å, 6 Al (2 at 3.26 and 4 at 3.34 Å) and 4 Ca at 3.59 Å", "Ir": "6 Al at 2.68 Å and 3 Ca at 2.93 Å", "Al": "2 Ir at 2.68 Å, 2 Al at 2.73 Å, 2 Ge at 2.76 Å and 6 Ca (2 at 3.26 and 4 at 3.34 Å)", "Ge": "3 Al at 2.76 Å and 6 Ca at 3.00 Å"}, "lowest_mixture_of_other_formulas": [{"formula": "Ca2Ir3Al9", "space_group": "Cmcm", "share_of_atoms": 0.518, "formation_energy_eV_per_atom": -0.805}, {"formula": "CaGe", "space_group": "Cmcm", "share_of_atoms": 0.37, "formation_energy_eV_per_atom": -0.757, "structure_is_from": "the Materials Project"}, {"formula": "Ca2Ge", "space_group": "Pnma", "share_of_atoms": 0.111, "formation_energy_eV_per_atom": -0.723, "structure_is_from": "the Materials Project"}], "energy_above_that_mixture_meV_per_atom": 75}, "notes_on_the_results": {"notes": ["No moments survive from a start with parallel spins."]}, "run_times": {"relaxation_and_ground_state": ["The learned potential PET-MAD, first guess at the structure, which DFT may not use (9 atoms): 13 s on 4 vCPUs (AMD EPYC).", "r²SCAN single point, 4 runs (9 atoms): from 9 s (200 k-points, light settings) to 28 s (588 k-points) on 4 vCPUs (AMD EPYC), summing to 74 s.", "r²SCAN relaxation (9 atoms, 243 k-points, 5 steps): 24 s on 4 vCPUs (AMD EPYC).", "r²SCAN single point with band energies (9 atoms, 324 k-points, bands at 130 k-points): 8 s on 16 vCPUs (AMD EPYC).", "r²SCAN single point with density of states (9 atoms, 175 k-points, 1,400-point k-mesh for the density of states): 27 s on 4 vCPUs (AMD EPYC).", "r²SCAN+SOC single point with density of states (9 atoms, 175 k-points, 1,400-point k-mesh for the density of states): 24 s on 16 vCPUs (AMD EPYC).", "Together these used 18 vCPU-minutes."]}}